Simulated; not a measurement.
{"formula": "Ta5Ru3", "space_group": "Cmmm", "property": "plasma frequency and Fermi velocity", "method": {"name": "r²SCAN", "program": "The DFT code and BoltzTraP2 26.3.1", "known_error": "In our tests on 28 metals, its plasma frequencies missed the measured ones by 13% in the median and were mostly too high, most of all in the magnets Fe and FeSn, at 1.7 and 2.6 times the measured."}, "notes": ["BoltzTraP2 interpolated the bands from 1793 irreducible k-points. The sums over the Fermi surface are at 300 K, without spin–orbit coupling. The plasma frequency is Drude's, unscreened. All electrons are taken to have one mean free path λ, which isn't calculated. Correlations that make electrons heavier are left out."], "values": {"plasma_frequency_eV": 3.83, "rms_fermi_velocity_1e5_m_per_s": 4.26, "resistivity_times_mean_free_path_1e-16_ohm_m2": 15.8, "lowest_plasma_frequency_eV": 3.17, "highest_plasma_frequency_eV": 4.18, "resistivity_times_mean_free_path_along_best_axis_1e-16_ohm_m2": 13.4, "resistivity_times_mean_free_path_along_worst_axis_1e-16_ohm_m2": 22.7}, "structure": {"cell": {"a": 6.387, "b": 8.987, "c": 4.5}, "sites": [["Ta", "2a", 0, 0, 0], ["Ta", "4e", 0.25, 0.25, 0], ["Ta", "4h", 0.2508, 0, 0.5], ["Ru", "2b", 0.5, 0, 0], ["Ru", "4j", 0, 0.2552, 0.5]], "relaxed_in": "r²SCAN", "starting_structure": "a calculated one from the Alexandria database"}, "ground_state": {"method": "r²SCAN", "program": "dft", "energy_above_hull_meV_per_atom": 14, "magnetic_order": "none"}, "notes_on_the_results": {"notes": ["The plasma frequency is 4.18 eV along a, 4.07 along b and 3.17 along c, with a root mean square of 3.83.", "The resistivity times λ is 13.4 × 10⁻¹⁶ Ω m² along a, 14.2 along b and 22.7 along c, with a harmonic mean of 15.8."]}, "run_times": {"this_property": ["r²SCAN single point with band energies (8 atoms, 360 k-points, bands at 115 k-points): 19 s on 4 vCPUs (AMD EPYC).", "r²SCAN single point with band energies, 7 runs (8 atoms, 360 k-points): from 8 s (bands at 320 k-points) to 13 s (bands at 896 k-points) on 16 vCPUs (AMD EPYC), summing to 75 s.", "BoltzTraP2, band interpolation and Boltzmann transport, 4 runs (8 atoms): from 6 s (10 bands, 115 irreducible k-points) to 18 s (11 bands, 1,793 irreducible k-points) on 4 vCPUs (AMD EPYC), summing to 38 s.", "Together these used 24 vCPU-minutes."]}}